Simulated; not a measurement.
{"formula": "HfZrTa2Si2", "space_group": "I4mm", "property": "relaxed structure and formation energy", "method": {"name": "r²SCAN", "program": "dft", "known_error": "On alloys and other crystals with few anions or none in our tests, it missed measured formation enthalpies by 0.05 eV per atom and volumes by 1.5% on average. Its competing phases and elements may have used any of our builds. Put on one zero, their energies agreed within 0.13 meV per atom in nine of ten, but about one magnetic run in fifty ended in another state."}, "notes": ["A learned potential took the relaxation's first steps, and DFT finished it. No distortion of lower symmetry was looked for, except any that an order of spins or orbitals brings, so the crystal may be unstable against one.", "The values with spin–orbit coupling rest on a further run, with no atom moved. All the others leave it out.", "The hull is built from a list of measured and predicted phases of these elements, in the same method. Most of those were relaxed by a learned potential and then loosely by DFT, which in a few left the potential's cell as it was.", "In our tests the cohesive energies of 22 transition metals missed by 0.4 eV per atom on average, and a compound carries its elements' errors in proportion.", "The states at the Fermi level are averaged over about 0.1 eV.", "A label such as Si1 counts that element's sites, in the structure's order.", "Our list of phases has no other structure of this formula, so none was compared."], "structure": {"cell": {"a": 3.832, "c": 14.652}, "sites": [["Hf", "2a", 0, 0, 0], ["Zr", "2a", 0, 0, 0.3551], ["Ta", "4b", 0, 0.5, 0.1768], ["Si", "2a", 0, 0, 0.5442], ["Si", "2a", 0, 0, 0.8102]], "relaxed_in": "r²SCAN", "before_relaxation": {"source": "a calculated one from the Open Quantum Materials Database", "space_group": "I4mm", "cell": {"a": 3.845, "c": 14.667}, "sites": [["Hf", "2a", 0, 0, 0], ["Zr", "2a", 0, 0, 0.3549], ["Ta", "4b", 0, 0.5, 0.1766], ["Si", "2a", 0, 0, 0.5436], ["Si", "2a", 0, 0, 0.8107]]}}, "values": {"formation_energy_eV_per_atom": -0.733, "energy_above_hull_meV_per_atom": 30, "cohesive_energy_eV_per_atom": 6.95, "band_gap_eV": 0.0, "states_at_fermi_level_per_eV_per_atom": 0.4, "unenhanced_sommerfeld_coefficient_mJ_per_K2_per_mol_of_atoms": 0.94, "density_g_per_cm3": 10.62, "volume_Å3_per_atom": 17.93, "magnetic_order": "none", "formation_energy_with_spin_orbit_eV_per_atom": -0.734, "band_gap_with_spin_orbit_eV": 0.0, "states_at_fermi_level_with_spin_orbit_per_eV_per_atom": 0.41, "dimensions_of_bonding": 3, "is_polar": true, "nearest_neighbours_Å": {"Ta–Ta": 2.71, "Ta–Si": 2.73, "Zr–Si": 2.77, "Hf–Si": 2.78}, "neighbours": {"Hf": "5 Si (1 at 2.78 and 4 at 2.79 Å), 4 Ta at 3.22 Å and 4 Zr at 3.44 Å", "Zr": "5 Si (1 at 2.77 and 4 at 2.79 Å), 4 Ta at 3.24 Å and 4 Hf at 3.44 Å", "Ta": "4 Ta at 2.71 Å, 4 Si (2 at 2.73 and 2 at 2.74 Å), 2 Hf at 3.22 Å and 2 Zr at 3.24 Å [distorted cuboctahedron]", "Si1": "4 Ta at 2.73 Å, 1 Zr at 2.77 Å and 4 Hf at 2.79 Å", "Si2": "4 Ta at 2.74 Å, 1 Hf at 2.78 Å and 4 Zr at 2.79 Å"}, "shortest_distances_of_other_pairs_Å": {"Hf–Hf": 3.83, "Zr–Zr": 3.83, "Si–Si": 3.83}, "lowest_mixture_of_other_formulas": [{"formula": "HfTaSi", "space_group": "Pnma", "share_of_atoms": 0.5, "formation_energy_eV_per_atom": -0.745, "structure_is_from": "OQMD"}, {"formula": "ZrTaSi", "space_group": "Pnma", "share_of_atoms": 0.5, "formation_energy_eV_per_atom": -0.781, "structure_is_from": "OQMD"}], "energy_above_that_mixture_meV_per_atom": 30}, "notes_on_the_results": {"notes": ["The formation energy is relative to hcp Hf, ω-Zr (lower in r²SCAN than its usual form), bcc Ta and diamond Si.", "No lower state came from starting with parallel spins."]}, "run_times": {"relaxation_and_ground_state": ["The learned potential PET-MAD, first guess at the structure, which DFT may not use (6 atoms): 12 s on 4 vCPUs (AMD EPYC).", "r²SCAN single point, 5 runs (6 atoms): from 8 s (400 k-points, light settings) to 14 s (800 k-points) on 4 vCPUs (AMD EPYC), summing to 55 s.", "r²SCAN relaxation (6 atoms, 400 k-points, 5 steps): 15 s on 4 vCPUs (AMD EPYC).", "r²SCAN single point with band energies (6 atoms, 400 k-points, bands at 184 k-points): 20 s on 4 vCPUs (AMD EPYC).", "r²SCAN single point with density of states (6 atoms, 243 k-points, 1,944-point k-mesh for the density of states): 16 s on 4 vCPUs (AMD EPYC).", "r²SCAN+SOC single point with density of states (6 atoms, 243 k-points, 1,944-point k-mesh for the density of states): 18 s on 16 vCPUs (AMD EPYC).", "Together these used 13 vCPU-minutes."]}}